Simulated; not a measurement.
{"formula": "CaAu2O4", "space_group": "I4_1/a", "property": "electric field gradients and quadrupole couplings", "method": {"name": "r²SCAN", "program": "dft", "known_error": "These runs use's own PAW data, which differ from the ground state's."}, "notes": ["The gradients are for atoms at rest. Vzz is the tensor's principal value of largest size. A coupling is the size of eQVzz/h, for the isotope's tabulated quadrupole moment Q (Stone, IAEA, INDC(NDS)-0833, 2021).", "Spin–orbit coupling is left out, which can move the gradients at and beside Au. In our tests it moved some heavy elements' by next to nothing, and Bi's in Bi₂Se₃ by over half.", "The remaining notes are on the crystal's structure and ground state.", "The measured crystal that matches it was made under high pressure, and may be only metastable at normal pressure.", "In our tests on compounds of Rh, Ir, Pd, Pt or Au with oxygen or a halogen, the gap in r²SCAN was typically 30 to 50% narrower than HSE06's, which may itself be too wide.", "With spin–orbit coupling a gap in r²SCAN is usually too narrow, so it needn't be nearer the real one than the gap without."], "caution": "Some of these results are doubtful; see the notes after them.", "values": {"sites": {"Ca": {"Vzz_1e21_V_per_m2": 1.13, "asymmetry": 0.0, "isotope": "43Ca", "quadrupole_coupling_size_MHz": 1.11, "highest_NQR_line_MHz": 0.238}, "Au": {"Vzz_1e21_V_per_m2": 10.6, "asymmetry": 0.92, "Vzz_axis": "at 70° to its shortest bond (to O)", "isotope": "197Au", "quadrupole_coupling_size_MHz": 140, "highest_NQR_line_MHz": 79.4}, "O": {"Vzz_1e21_V_per_m2": -14.3, "asymmetry": 0.59, "isotope": "17O", "quadrupole_coupling_size_MHz": 8.83, "highest_NQR_line_MHz": 2.5}}}, "structure": {"origin_choice": 2, "cell": {"a": 6.012, "c": 10.069}, "sites": [["Ca", "4a", 0, 0.25, 0.125], ["Au", "8d", 0, 0, 0.5], ["O", "16f", 0.1564, 0.0445, 0.3256]], "relaxed_in": "r²SCAN", "starting_structure": "a measured one from the Crystallography Open Database"}, "ground_state": {"method": "r²SCAN", "program": "dft", "energy_above_hull_meV_per_atom": 0, "magnetic_order": "none"}, "notes_on_the_results": {"notes": ["By Löwdin's projections in the DFT code, Au's d orbitals hold 9.02 electrons, and dxy + dx²−y² − (dxz + dyz)/2 − dz² is −0.49, with z along the axis of Vzz. These counts move charge from anions to cations, so they compare only between sites with like neighbours, and to about 0.03 electron. A positive imbalance makes Vzz more positive, but uneven p orbitals, which aren't counted, often outweigh it.", "The gradient at Au is less sure than the known error says. Those of linear gold(I) were 11 to 38% too small, and those of square-planar gold(III) up to 1.9 mm/s off, most of all where the measured one is near zero.", "Where the asymmetry is near 1, Vzz's sign and axis say little."]}, "run_times": {"this_property": ["r²SCAN single point with electric field gradients (14 atoms, 6×6×6 k-mesh): 15 s on 4 vCPUs (Intel Xeon).", "r²SCAN single point (14 atoms, 6×6×6 k-mesh): 20 s on 4 vCPUs (AMD EPYC).", "Together these used 2.3 vCPU-minutes."]}}